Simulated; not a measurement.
{"formula": "Bi3Al5O12", "space_group": "Ia-3d", "property": "point defect", "of": {"defect": "Si on Al's site", "site": ["Al", "24d", 0.375, 0, 0.25]}, "method": {"name": "HSE06 supercell at one k-point, with the atoms held where r²SCAN left them after a search in PBEsol, and corrected for its size", "program": "VASP 6.6.1, with our DFT code for the band gap and the permittivities, and pydefect 0.10.1 for the correction"}, "notes": ["Only the nearest neighbours are listed, so longer bonds may be left out.", "In such a compound of Bi, HSE06's gap may be too wide as well as too narrow, and the levels' depths err with it.", "The remaining notes are on the crystal's structure and ground state.", "With spin–orbit coupling a gap in r²SCAN is usually too narrow, so it needn't be nearer the real one than the gap without."], "caution": "Some of these results are doubtful; see the notes after them.", "values": {"host_band_gap_eV": 4.36, "stable_charges": null, "transition_levels": [{"charges": "+1/-1", "above_valence_band_eV": null, "below_conduction_band_eV": null}]}, "structure": {"cell": {"a": 12.269}, "sites": [["Bi", "24c", 0.125, 0, 0.25], ["Al", "16a", 0, 0, 0], ["Al", "24d", 0.375, 0, 0.25], ["O", "96h", 0.0343, 0.0464, 0.6468]], "relaxed_in": "r²SCAN", "starting_structure": "a calculated one from the Alexandria database"}, "ground_state": {"method": "r²SCAN", "program": "our DFT code", "energy_above_hull_meV_per_atom": 59, "magnetic_order": "none"}, "notes_on_the_results": {"notes": ["Charges from +1 to −1 were calculated, in a supercell of 80 atoms whose images lie 10.6 Å apart. There, at one mean-value k-point, away from Γ, VASP relaxed eleven defect structures with PBEsol, and then, with r²SCAN, the best at each charge that the defect held. A relaxation stops, often at its first step in the second functional, once it is predicted to gain under 4 meV more in the first or 8 meV in the second, and that gain is counted. One that runs out of steps may have up to 50 meV left. The size correction (after Kumagai and Oba) uses a static permittivity of 35. Of two sites it is on the one that is lowest at a charge of +1, by 0.77 eV in PBEsol. Its other charges were started only there, and on another site its levels may differ.", "VASP then ran HSE06 on four of the defect's structures and on the perfect cell, with the atoms held. Those are the states that were stable in r²SCAN or might become so, and the hybrid hasn't tested any other charge. The valence-band top is the perfect cell's highest level, moved by r²SCAN's step from its k-point to the true top, and the gap of 4.4 eV is HSE06's by our DFT code. These values leave out spin–orbit coupling, which narrows the ground state's gap by 0.53 eV.", "As the Fermi level rises through the gap, the defect's charge seems to go from +1 to −1. (+1/−1) isn't settled: at a charge of 0, the study in r²SCAN, with self-interaction taken out, traps its electron, and the hybrid binds it less than that study does, and by under 0.6 eV if at all, on a structure from that study. Whatever that state's energy, the charges +1 and −1 cross 3.60 eV above the valence-band top and 0.76 eV below the conduction-band bottom, so the donor level is at least that deep. The charge of −1 may not be stable at all, since the state at a charge of 0 may lie lower.", "Counting from the valence-band top, the study from r²SCAN's energies, in the same gap, has (+1/0) at 3.55 eV; (0/−1) unsettled at 3.77 eV. That study's energy at a charge of 0 isn't plain r²SCAN's, whose self-interaction tends to spread a carrier. The trapped electron's energy is taken from its orbital, as calculated in the same structure without that carrier. Not all of that study's levels are settled.", "At a charge of +1, it has 4 O at 1.66 Å, where Al had 4 O at 1.78 Å. At a charge of −1, it has 4 O at 1.64 Å, where Al had 4 O at 1.78 Å.", "With self-interaction taken out, the study in r²SCAN traps an electron 0.81 eV from the conduction-band bottom, at a charge of 0. Methods can differ by half an eV or more on such a carrier, even on one structure.", "These further numbers aren't settled. A state at a charge of 0 isn't counted, since a carrier is bound less than in r²SCAN with its self-interaction taken out. If it is counted, then by HSE06's own states, at +1, 0 and −1, the metastable (+1/0) lies 0.50 eV below the conduction-band bottom.", "The remaining notes are on the crystal's structure and ground state.", "The ground state's band edges weren't searched for again with spin–orbit coupling, so its gap with that may be too wide.", "Without spin–orbit coupling, a wide gap in r²SCAN of an oxide of Bi is typically within about 10% of the measured edge of absorption."], "on_the_method": {"known_error": "Twenty donors' levels were 0.13 eV from measured ones on average, but the eight deeper than 0.1 eV were 0.3 off and the worst 1.2."}}, "run_times": {"this_property": ["Our DFT code, r²SCAN single point (80 atoms, 3×3×3 k-mesh): 10 s on 16 vCPUs (AMD EPYC).", "Our DFT code, HSE06 single point (80 atoms, 2×2×2 k-mesh): 2.2 min on 32 vCPUs (AMD EPYC).", "Our DFT code, r²SCAN single point with band energies (80 atoms, 3×3×3 k-mesh, bands at 4 k-points): 12 s on 16 vCPUs (AMD EPYC).", "Our DFT code, r²SCAN DFPT Γ-point phonons, permittivity and Born charges with their ground state (80 atoms, 3×3×3 k-mesh, further k-points of its own for the field's response): 4.6 min on 16 vCPUs (AMD EPYC).", "pydefect, finite-size charge corrections, 16 runs: 2 to 5 s each on 4 vCPUs, summing to 39 s.", "Its runs, timed or not, include those on the perfect crystal, and the semilocal search for the defect's structures."]}}